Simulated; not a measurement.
{"formula": "Ga2Sn2S5", "space_group": "Pna2_1", "property": "relaxed structure and ground state", "method": {"name": "r²SCANh", "program": "dft", "in_general": "The crystal is relaxed with density functional theory in a plane-wave PAW code, using r²SCANh, a hybrid of r²SCAN with a tenth of exact exchange, with spin. DFT starts from a learned potential's guess (PET-MAD or PET-OMat) where that lies near the starting structure, and from the starting structure too where the guess goes far. A few collinear magnetic orders are tried wherever a moment survives, and the relaxation keeps the starting symmetry unless such an order lowers it. All this is at 0 K, for perfectly ordered crystals, without zero-point energy, spin–orbit coupling, a Hubbard U or long-range dispersion forces. Here r²SCAN relaxes each crystal first and searches its magnetic orders. r²SCANh then relaxes it again on a coarser k-mesh, and its energy is corrected to the usual mesh by the change that r²SCAN shows between the two. That leaves an error of about 2 meV per atom in an insulator, and up to 20 in a metal. Where both functionals give a crystal no moments and a gap of over 0.15 eV, and r²SCAN shows that the coarser mesh displaces its structure, that is corrected in the same way."}, "values": {"volume_Å3_per_atom": 24.17, "density_g_per_cm3": 4.1, "formation_energy_eV_per_atom": -0.698, "band_gap_eV": 2.47, "least_direct_gap_eV": 2.54, "magnetic_order": "none"}, "structure": {"cell": {"a": 12.542, "b": 6.322, "c": 10.976}, "sites": [["Ga", "4a", 0.1815, 0.1564, 0], ["Ga", "4a", 0.2304, 0.6481, 0.1662], ["Sn", "4a", 0.0225, 0.4468, 0.5264], ["Sn", "4a", 0.0368, 0.0495, 0.2959], ["S", "4a", 0.0062, 0.1452, 0.0589], ["S", "4a", 0.0594, 0.6477, 0.2409], ["S", "4a", 0.1738, 0.9829, 0.8158], ["S", "4a", 0.2134, 0.4912, 0.6422], ["S", "4a", 0.2284, 0.4966, 0.9805]], "relaxed_in": "r²SCANh", "starting_structure": "a measured one from the Crystallography Open Database", "before_relaxation": {"space_group": "Pna2_1", "cell": {"a": 12.41, "b": 6.22, "c": 10.88}, "sites": [["Ga", "4a", 0.1804, 0.145, 0], ["Ga", "4a", 0.2321, 0.6374, 0.1695], ["Sn", "4a", 0.0212, 0.4455, 0.527], ["Sn", "4a", 0.0452, 0.0508, 0.3004], ["S", "4a", 0.0031, 0.138, 0.0578], ["S", "4a", 0.0595, 0.6377, 0.246], ["S", "4a", 0.1711, 0.964, 0.8156], ["S", "4a", 0.2142, 0.4879, 0.6471], ["S", "4a", 0.2271, 0.4934, 0.9778]]}}, "measured": ["Measured at an unlisted temperature: a = 12.410 Å, b = 6.220 Å and c = 10.880 Å (Acta Crystallographica C 39, 814, 1983; COD 2020143). The relaxed volume is 3.6% larger. In the measured cell, the relaxed fractional coordinates put every atom within 0.13 Å of its measured place."], "notes_on_the_results": {"notes": ["Relaxed Ga₂Sn₂S₅: space group Pna2_1, 36 atoms in the primitive cell, 24.17 Å³ per atom, 4.10 g/cm³", "Neighbours: Ga1 and Ga2 have 4 S at 2.24 to 2.30 Å [GaS₄ tetrahedron, angles 101 to 117°]. Sn1 and Sn2 have 4 S (3 at 2.63 to 2.73 and 1 at 3.18 to 3.21 Å) [SnS₄, all to one side, with angles of 74 to 160°; more S from 3.41 Å]. S1 has 1 Ga at 2.29 Å and 3 Sn (1 at 2.63, 1 at 2.70 and 1 at 3.18 Å). S2 has 1 Ga at 2.30 Å and 2 Sn at 2.63 and 2.64 Å. S3 and S4 have 2 Ga at 2.29 to 2.30 Å (109 to 113° apart) and 1 Sn at 2.66 to 2.73 Å. S5 has 2 Ga at 2.24 and 2.25 Å (109° apart) and 1 Sn at 3.21 Å. The shortest Sn–Sn distance is 3.57 Å, Ga–Sn 3.57 Å and Ga–Ga 3.66 Å.", "Formation energy: −0.698 eV per atom, from α-Ga (space group Cmce), grey Sn (space group Fd-3m) and orthorhombic S₈ (space group Fddd).", "Magnetism: no moments.", "r²SCAN had relaxed the crystal to 24.22 Å³ per atom.", "Band gap (r²SCANh): 2.47 eV, indirect, from a point near k = (0, 0.15, 0) to a point near k = (0.36, 0.32, 0.02). At their nearest, the two edges' k-points lie 0.25 Å⁻¹ apart. The least direct gap is 2.54 eV, at a point near k = (0, 0.27, 0). On this structure r²SCAN's gap is 2.00 eV, and its least direct gap is 2.08 eV. Here k is in the reciprocal axes of the conventional cell."]}, "run_times": {"this_calculation": ["The learned potential PET-MAD, first guess at the structure, which DFT may not use (36 atoms): 17 s on 4 vCPUs (AMD EPYC).", "r²SCAN single point, 4 runs (36 atoms): from 14 s (12 k-points) to 26 s (54 k-points) on 16 vCPUs, summing to 83 s.", "r²SCAN relaxation (36 atoms, 12 k-points, 6 steps): 23 s on 16 vCPUs (AMD EPYC).", "r²SCANh relaxation (36 atoms, 12 k-points, 7 steps): 2.3 min on 32 vCPUs (Intel Xeon).", "r²SCAN single point with band energies (36 atoms, 12 k-points, bands at 40 k-points): 3.3 min on 4 vCPUs (Intel Xeon Platinum 8488C).", "r²SCAN single point with band energies, 2 runs (36 atoms, 12 k-points): 17 s (bands at 17 k-points) and 36 s (bands at 30 k-points) on 16 vCPUs (AMD EPYC).", "r²SCANh single point with band energies (36 atoms, 8 k-points, bands at 3 k-points): 58 s on 32 vCPUs (AMD EPYC).", "Together these used 2.7 vCPU-hours."]}}